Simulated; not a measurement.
{"material": "amorphous SiO₂/largely crystalline HfO₂ with an oxide layer of 50% Al and 50% P", "family": "dipole layers between amorphous silica and largely crystalline hafnia", "design": {"dopant": "P", "codopant": "Al", "share": 50}, "added_cations_1e14_per_cm2": {"Al": 3.63, "P": 3.63}, "method": "Learned potentials made this structure. NEP89 quenched the two films, and PET-MAD relaxed them, and then, with every mass set to 25 u, melted the middle of the stack at 5000 K, held it at 3200 K for 4.5 ps, cooled it to 1400 K in 9 ps and then to 100 K, and relaxed it. r²SCAN at 500 eV (PAW, Γ point, dipole correction) then relaxed it for up to 12 steps, towards 0.12 eV/Å. Atoms tagged 0 stayed where the potentials put them, and those tagged 2 moved as one body. The undoped stacks' and crystalline oxides' values were calculated beforehand in the DFT code, with the same PAW files. A threshold shift is the vacuum step of a blank, which is the same stack with a layer of HfO₂, less this stack's. In trials with P alone, no chain of bonds joined the silica to the hafnia in 3 of 16 cells. The shift of such a cell is that of two separate faces with the oxide between them, and not of a bonded gate stack.", "check_against_measurements": "This method missed its check: for six elements, differences between mean shifts were 0.32 V off, where 0.25 was allowed and predicting no change gives 0.44. That supports a large change's direction, and not its size. The other quantities are unchecked. Measured with Al alone, in other stacks: +40 mV for each 10¹⁴/cm² (Suarez-Segovia et al., IEEE Electron Device Letters), and +0.12 V for 0.56 nm of its oxide (Zheng et al., IEEE Transactions on Electron Devices, 2022). No measured shift was compared for P.", "limits": "There is no silicon channel, gate metal or fixed charge, and the layer was put at the interface by hand. The potentials have no explicit long-range electrostatics. PET-MAD's energies favour large dipoles more than r²SCAN's do, so it probably exaggerates differences between layers. The slab's free faces can set its gap. The melt's height is fixed by an assumed volume for each oxide, which the added thickness mostly repeats.", "note": "This is one small glass. Its step scatters from glass to glass by 0.6 to 1.2 V, depending on the layer, so only the mean of many is a prediction. A state's shares are as the DFT code divides it among the atoms, and another division would give other shares.", "zero_of_the_shifts": "The blank only adds HfO₂ to HfO₂, which should shift nothing, yet its vacuum step lies 0.26 ± 0.05 V from that of the stack with no layer, for an unknown cause. So the zero of these shifts is unsure by about that much, and those from the blank were mostly more negative than the measured ones. This layer's mean shift is negative from the blank and positive from the stack with no layer, so the calculation doesn't show which way it moves a threshold.", "threshold_shift_of_all_cells_V": {"mean": -0.025, "standard_error": 0.11, "cells": 124, "mean_from_the_stack_with_no_layer": 0.246}, "r2SCAN": {"vacuum_step_hafnia_less_silica_eV": -3.892, "slab_gap_eV": 2.156, "highest_filled_state_shares": {"Si": 0.04, "O": 0.95, "Hf": 0.0, "Al": 0.01, "P": 0.0}, "lowest_empty_state_shares": {"Si": 0.0, "O": 0.4, "Hf": 0.6, "Al": 0.0, "P": 0.0}, "threshold_shift_V": 2.113, "largest_force_left_eV_per_angstrom": 0.311, "dopants": {"Al": {"effective_coordination_number": 4.04, "oxygen_bond_angstrom": 1.774, "share_of_its_oxygens_on_Si": 0.41, "share_of_its_oxygens_on_Hf": 0.41}, "P": {"effective_coordination_number": 3.92, "oxygen_bond_angstrom": 1.537, "share_of_its_oxygens_on_Si": 0.19, "share_of_its_oxygens_on_Hf": 0.62}}, "Si_O_Si_bridges": 43, "oxygens_on_one_Si": 10, "O_O_bonds": 0}, "structure_from_the_learned_potentials": {"cell_angstrom": [10.5, 10.5, 29.0], "elements": "Si O O Si O O O O O O O O O O Si O O O O Si O Si O Si O O O Si O O Si O Si Si O O O O O Si O O Si Si Si Si Si O O O O O O Si Si O O O Si Si Si Si O O O O O O Si Si O O O O O Hf O O Hf Hf O O O Hf Hf O Hf O Hf O O Hf O O O O O O O O O O Hf Hf O Hf O Hf Hf Hf O O Hf O O O O O O O O Hf O O O O O O Hf O O Hf O Hf Hf O Hf O Hf Hf Hf O O O Al Al O O O P O O O Al O O P P P O O O O O Al O O O", "tags": "011000001100101101111111010100100110011011101011111001101100001100000110122221121212221222111222221221211121111121112211121121211222111122212122111111111111111111111111", "positions_angstrom": [[5.218, 5.362, 7.806], [1.45, 8.891, 12.206], [8.206, 3.702, 9.236], [4.324, 3.213, 5.917], [1.137, 1.319, 5.733], [6.629, 0.207, 5.936], [0.399, 10.289, 7.887], [4.559, 6.758, 7.247], [3.12, 3.346, 9.718], [3.287, 10.365, 13.3], [2.836, 3.386, 5.275], [2.194, 7.564, 6.463], [0.934, 8.045, 9.543], [7.838, 1.337, 8.053], [1.806, 3.833, 8.927], [0.254, 3.565, 9.376], [4.456, 1.588, 6.046], [9.415, 9.685, 9.767], [6.097, 7.263, 12.163], [9.617, 5.115, 13.571], [5.136, 5.154, 9.422], [4.345, 9.794, 9.375], [3.291, 10.319, 10.555], [4.742, 3.395, 13.26], [0.028, 6.51, 5.315], [0.11, 6.427, 13.371], [10.154, 7.907, 7.468], [0.951, 6.471, 9.904], [5.563, 3.87, 5.041], [4.366, 4.037, 7.34], [2.325, 10.308, 11.951], [4.326, 9.26, 6.095], [7.028, 4.199, 5.743], [9.539, 4.585, 8.922], [9.896, 5.904, 9.829], [3.38, 8.829, 8.459], [7.637, 2.713, 5.951], [5.51, 9.073, 10.25], [5.094, 1.844, 13.629], [1.472, 2.885, 6.012], [1.646, 6.404, 11.36], [7.801, 9.232, 11.568], [6.262, 8.778, 11.701], [0.607, 7.782, 6.145], [1.4, 7.292, 12.717], [0.201, 0.11, 6.266], [8.679, 10.479, 11.029], [4.622, 3.588, 11.669], [10.201, 3.648, 13.181], [6.197, 6.803, 14.894], [5.752, 9.852, 12.836], [1.792, 2.91, 7.603], [9.182, 0.542, 5.954], [4.679, 3.683, 10.062], [7.402, 2.251, 9.332], [9.522, 5.233, 7.364], [5.82, 2.656, 9.497], [1.527, 1.199, 11.971], [10.381, 8.952, 8.7], [7.81, 1.194, 6.451], [5.103, 0.162, 6.487], [3.623, 8.076, 7.034], [1.834, 5.491, 8.894], [7.739, 1.232, 10.516], [5.194, 0.178, 8.095], [0.514, 9.245, 5.431], [6.644, 5.122, 7.038], [0.252, 3.848, 5.539], [9.777, 5.136, 5.777], [4.779, 0.25, 13.701], [2.539, 7.201, 13.847], [8.309, 4.967, 5.055], [0.458, 1.835, 19.351], [5.513, 8.469, 22.134], [5.514, 5.75, 21.95], [2.016, 7.004, 23.531], [2.015, 5.751, 21.95], [9.706, 1.972, 16.56], [8.911, 5.686, 19.808], [5.511, 1.749, 23.523], [8.366, 2.135, 18.945], [3.761, 0.456, 23.888], [2.046, 9.732, 18.28], [7.262, 9.587, 22.42], [0.263, 4.342, 22.437], [2.01, 3.224, 22.141], [3.57, 8.371, 18.626], [7.26, 2.896, 23.957], [9.01, 1.749, 23.526], [9.013, 3.227, 22.145], [3.472, 5.505, 15.821], [4.092, 3.41, 18.503], [3.558, 1.767, 19.671], [7.262, 8.151, 23.954], [2.006, 0.5, 21.936], [9.017, 5.755, 21.956], [9.01, 0.502, 21.937], [2.015, 8.471, 22.133], [5.616, 7.614, 18.448], [0.26, 2.896, 23.959], [5.511, 0.498, 21.936], [6.764, 8.996, 16.675], [3.763, 4.339, 22.43], [1.92, 0.527, 19.796], [3.809, 6.986, 20.095], [5.628, 6.023, 19.876], [3.764, 8.152, 23.952], [2.142, 5.668, 19.867], [0.518, 3.145, 17.685], [5.404, 6.547, 16.547], [7.391, 7.129, 20.135], [3.909, 4.501, 20.308], [5.514, 7.003, 23.532], [9.453, 4.662, 17.841], [3.824, 9.775, 20.238], [6.804, 0.987, 16.597], [7.26, 0.454, 23.893], [3.766, 5.707, 23.905], [7.604, 6.194, 17.177], [9.079, 9.791, 18.295], [2.134, 4.154, 18.489], [3.764, 9.587, 22.416], [7.246, 4.623, 20.26], [5.183, 5.078, 18.091], [7.264, 5.708, 23.91], [5.709, 4.529, 13.766], [9.014, 8.474, 22.142], [0.305, 9.872, 20.349], [9.171, 0.608, 19.77], [5.513, 3.223, 22.138], [0.271, 5.708, 23.913], [2.01, 1.749, 23.524], [1.488, 4.003, 15.912], [5.332, 0.643, 19.781], [7.649, 8.386, 18.563], [9.447, 7.343, 18.685], [0.265, 9.589, 22.418], [0.258, 0.454, 23.893], [9.016, 7.006, 23.538], [0.388, 8.557, 17.706], [7.262, 4.341, 22.435], [3.255, 3.634, 14.095], [3.761, 2.897, 23.954], [0.268, 8.152, 23.952], [2.477, 7.076, 15.543], [0.13, 1.856, 12.857], [3.824, 3.153, 16.501], [0.24, 4.905, 20.296], [0.514, 1.287, 14.515], [5.912, 10.26, 16.57], [3.751, 7.798, 16.643], [7.457, 3.786, 16.625], [5.001, 10.235, 17.882], [6.561, 6.041, 13.335], [9.228, 5.137, 15.374], [9.498, 0.702, 12.188], [8.427, 4.977, 16.651], [2.966, 4.029, 15.561], [0.328, 1.019, 15.977], [1.52, 1.551, 16.859], [5.006, 10.298, 15.335], [7.155, 10.014, 20.033], [1.756, 7.283, 18.789], [0.127, 10.046, 16.262], [7.294, 2.34, 17.613], [0.955, 7.436, 16.271], [5.809, 2.282, 18.667], [8.18, 5.48, 13.021]]}, "structure_after_r2SCAN": {"cell_angstrom": [10.5, 10.5, 29.0], "elements": "Si O O Si O O O O O O O O O O Si O O O O Si O Si O Si O O O Si O O Si O Si Si O O O O O Si O O Si Si Si Si Si O O O O O O Si Si O O O Si Si Si Si O O O O O O Si Si O O O O O Hf O O Hf Hf O O O Hf Hf O Hf O Hf O O Hf O O O O O O O O O O Hf Hf O Hf O Hf Hf Hf O O Hf O O O O O O O O Hf O O O O O O Hf O O Hf O Hf Hf O Hf O Hf Hf Hf O O O Al Al O O O P O O O Al O O P P P O O O O O Al O O O", "tags": "011000001100101101111111010100100110011011101011111001101100001100000110122221121212221222111222221221211121111121112211121121211222111122212122111111111111111111111111", "positions_angstrom": [[5.218, 5.362, 7.806], [1.854, 8.91, 12.146], [8.24, 3.724, 9.262], [4.324, 3.213, 5.917], [1.137, 1.319, 5.733], [6.629, 0.207, 5.936], [0.399, 10.289, 7.887], [4.559, 6.758, 7.247], [3.117, 3.423, 9.715], [3.512, 10.598, 13.301], [2.836, 3.386, 5.275], [2.194, 7.564, 6.463], [0.944, 8.101, 9.565], [7.838, 1.337, 8.053], [1.815, 3.87, 8.878], [0.286, 3.598, 9.395], [4.456, 1.588, 6.046], [9.286, 9.65, 9.654], [6.504, 7.039, 11.766], [10.18, 5.143, 13.225], [5.151, 5.188, 9.411], [4.488, 9.724, 9.296], [3.638, 10.333, 10.562], [5.308, 3.228, 12.964], [0.028, 6.51, 5.315], [0.639, 6.476, 13.205], [10.154, 7.907, 7.468], [1.045, 6.501, 9.779], [5.563, 3.87, 5.041], [4.366, 4.037, 7.34], [2.64, 10.357, 11.882], [4.326, 9.26, 6.095], [7.028, 4.199, 5.743], [9.57, 4.614, 8.92], [9.989, 5.934, 9.823], [3.38, 8.829, 8.459], [7.637, 2.713, 5.951], [5.708, 8.908, 10.021], [5.668, 1.664, 13.275], [1.472, 2.885, 6.012], [1.981, 6.426, 11.103], [7.856, 9.371, 11.628], [6.437, 8.604, 11.465], [0.607, 7.782, 6.145], [1.899, 7.29, 12.483], [0.201, 0.11, 6.266], [8.679, 10.558, 10.894], [4.872, 3.462, 11.466], [10.744, 3.696, 12.806], [6.902, 6.645, 14.478], [5.616, 9.4, 12.643], [1.792, 2.91, 7.603], [9.182, 0.542, 5.954], [4.711, 3.673, 9.895], [7.398, 2.293, 9.272], [9.522, 5.233, 7.364], [5.819, 2.682, 9.235], [1.79, 1.19, 11.749], [10.381, 8.952, 8.7], [7.81, 1.194, 6.451], [5.103, 0.162, 6.487], [3.623, 8.076, 7.034], [1.828, 5.518, 8.705], [7.633, 1.271, 10.494], [5.194, 0.178, 8.095], [0.514, 9.245, 5.431], [6.644, 5.122, 7.038], [0.252, 3.848, 5.539], [9.777, 5.136, 5.777], [5.101, 0.15, 13.466], [3.174, 7.094, 13.456], [8.309, 4.967, 5.055], [1.276, 1.793, 18.894], [6.373, 8.477, 21.701], [6.374, 5.758, 21.516], [2.876, 7.012, 23.098], [2.875, 5.759, 21.516], [10.165, 1.897, 16.438], [9.74, 5.688, 19.382], [6.371, 1.757, 23.09], [9.017, 2.062, 18.715], [4.621, 0.464, 23.454], [2.88, 9.778, 17.819], [8.122, 9.594, 21.986], [1.123, 4.35, 22.004], [2.87, 3.232, 21.708], [4.394, 8.381, 18.227], [8.12, 2.904, 23.524], [9.87, 1.757, 23.092], [9.873, 3.235, 21.711], [4.23, 5.487, 15.444], [4.969, 3.371, 18.096], [4.411, 1.753, 19.272], [8.122, 8.158, 23.52], [2.866, 0.508, 21.503], [9.877, 5.763, 21.522], [9.87, 0.51, 21.503], [2.875, 8.479, 21.7], [6.412, 7.609, 18.067], [1.121, 2.903, 23.525], [6.371, 0.506, 21.502], [7.477, 8.888, 16.195], [4.623, 4.347, 21.996], [2.77, 0.526, 19.367], [4.636, 6.974, 19.691], [6.452, 6.017, 19.446], [4.624, 8.16, 23.519], [2.984, 5.664, 19.434], [1.314, 3.196, 17.291], [6.16, 6.544, 16.148], [8.224, 7.115, 19.703], [4.767, 4.492, 19.889], [6.374, 7.01, 23.099], [10.201, 4.623, 17.448], [4.661, 9.776, 19.825], [7.604, 0.87, 16.134], [8.12, 0.462, 23.459], [4.626, 5.715, 23.471], [8.358, 6.184, 16.828], [9.843, 9.765, 17.893], [2.937, 4.08, 18.15], [4.624, 9.595, 21.982], [8.086, 4.62, 19.845], [5.97, 5.074, 17.674], [8.124, 5.716, 23.476], [6.369, 4.314, 13.392], [9.874, 8.481, 21.708], [1.169, 9.839, 19.918], [9.986, 0.571, 19.363], [6.373, 3.231, 21.705], [1.131, 5.716, 23.48], [2.87, 1.757, 23.091], [2.178, 4.123, 15.614], [6.216, 0.649, 19.33], [8.447, 8.336, 18.108], [10.266, 7.32, 18.243], [1.125, 9.597, 21.984], [1.118, 0.462, 23.46], [9.876, 7.014, 23.105], [1.195, 8.58, 17.319], [8.123, 4.349, 22.002], [3.862, 3.543, 13.815], [4.621, 2.904, 23.52], [1.128, 8.16, 23.518], [3.248, 7.061, 15.146], [0.388, 1.923, 12.47], [4.472, 3.118, 16.165], [1.077, 4.913, 19.872], [0.536, 1.339, 14.165], [6.66, 10.187, 16.151], [4.516, 7.792, 16.246], [8.162, 3.759, 16.305], [5.847, 10.164, 17.528], [7.11, 5.872, 12.901], [9.882, 5.099, 15.007], [9.688, 0.843, 11.844], [9.126, 4.939, 16.29], [3.653, 4.039, 15.236], [0.719, 1.012, 15.595], [2.008, 1.622, 16.244], [5.608, 10.272, 15.06], [7.99, 9.952, 19.668], [2.571, 7.315, 18.422], [0.737, 10.03, 15.874], [8.314, 2.178, 17.104], [1.756, 7.457, 15.914], [6.63, 2.21, 18.136], [8.761, 5.474, 12.638]]}, "run_times": ["melt and quench of 2 cells with the learned potential PET-MAD, 64 runs (168 atoms): 2,604 to 7,128 s each on 4 vCPUs (AMD EPYC, Intel Xeon).", "r²SCAN relaxation, 127 runs (168 atoms): 114 to 1,436 s each on 16 vCPUs (AMD EPYC, Intel Xeon).", "HSE06 single point, 4 runs (168 atoms): 409 to 771 s each on 16 vCPUs (AMD EPYC, Intel Xeon)."]}